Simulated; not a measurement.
{"formula": "Zr2RuIn", "space_group": "P2/m", "property": "Mössbauer parameters", "of": {"nucleus": "99Ru"}, "method": {"name": "r²SCAN", "program": "dft", "known_error": "In our tests its isomer shifts missed 11 measured ones by 0.06 mm/s on average, of a range of 1.9."}, "notes": ["The parameters are for atoms at rest. Velocities are for the γ ray of 89.4 keV. The coupling is eQVzz, for the excited level's tabulated quadrupole moment Q of +231 mb (Stone, IAEA, INDC(NDS)-0833, 2021).", "The isomer shift is against Ru metal, from the density at the nucleus by a straight line that is fitted to the measured shifts of 11 sites. Four of those are complex ions, which we calculated in salts of our own choice. We haven't compared this nucleus's calculated couplings with measured ones.", "Spin–orbit coupling is left out, which can move the gradients at and beside In. In our tests it moved some heavy elements' by next to nothing, and Bi's in Bi₂Se₃ by over half."], "structure": {"cell": {"a": 3.18, "b": 3.169, "c": 7.916, "beta": 91.61}, "sites": [["Zr", "2m", 0.4818, 0, 0.2113], ["Ru", "1b", 0, 0.5, 0], ["In", "1f", 0, 0.5, 0.5]], "relaxed_in": "r²SCAN", "starting_structure": "a calculated one from the Alexandria database"}, "values": {"sites": {"Ru": {"isomer_shift_mm_per_s": 0.07, "quadrupole_coupling_mm_per_s": 0.54, "Vzz_1e21_V_per_m2": 6.98, "asymmetry": 0.27, "Vzz_axis": "at 38° to its shortest bond (to Zr)"}}}, "ground_state": {"method": "r²SCAN", "program": "dft", "energy_above_hull_meV_per_atom": 93, "magnetic_order": "none"}, "notes_on_the_results": {"notes": ["By Löwdin's projections, Ru's d orbitals hold 7.37 electrons, and dxy + dx²−y² − (dxz + dyz)/2 − dz² is −0.02, with z along the axis of Vzz. These counts move charge from anions to cations, so they compare only between sites with like neighbours, and to about 0.03 electron. A positive imbalance makes Vzz more positive, but uneven p orbitals, which aren't counted, often outweigh it."]}, "run_times": {"this_property": ["r²SCAN single point with electric field gradients, 2 runs (4 atoms): 27 s (5,054 k-points) and 33 s (12,500 k-points) on 16 vCPUs (AMD EPYC).", "r²SCAN single point (4 atoms, 2,520 k-points): 19 s on 16 vCPUs (AMD EPYC).", "Together these used 21 vCPU-minutes."]}}